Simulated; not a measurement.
{"formula": "Ba2TbNbO6", "space_group": "I4/m", "property": "band gap", "method": {"name": "HSE06, without phonons or spin–orbit coupling", "program": "our DFT code"}, "notes": ["Real 4f levels can lie within the gap, and absorb light below it.", "Coordinates of k are in the reciprocal axes of the conventional cell.", "The remaining notes are on the crystal's structure and ground state.", "Tb is calculated as trivalent, with its 4f electrons held in the core, so their moment and levels are left out. Its PAW file is pslibrary's, regenerated with an added f projector that was set by agreement with VASP."], "values": {"band_gap_eV": 4.6, "gap_type": "direct", "valence_top_at": "zone-boundary point k = (0.5, 0.5, 0)", "conduction_bottom_at": "zone-boundary point k = (0.5, 0.5, 0)", "least_direct_gap_eV": 4.6}, "structure": {"cell": {"a": 5.975, "c": 8.518}, "sites": [["Ba", "4d", 0, 0.5, 0.25], ["Tb", "2a", 0, 0, 0], ["Nb", "2b", 0, 0, 0.5], ["O", "4e", 0, 0, 0.2651], ["O", "8h", 0.2343, 0.2967, 0]], "relaxed_in": "r²SCAN", "starting_structure": "a measured one from the Crystallography Open Database"}, "ground_state": {"method": "r²SCAN", "program": "our DFT code", "energy_above_hull_meV_per_atom": 0, "band_gap_eV": 3.6, "magnetic_order_without_4f_moments": "none"}, "notes_on_the_results": {"notes": ["The valence bands are as high at the zone-boundary point k = (0, 0, 1), to within 0.01 eV."], "on_the_method": {"known_error": "In our tests on 35 oxides of early transition metals to which it gave over 4 eV, HSE06's gap was always wider than the measured one, mostly an edge of absorption, by 1.0 eV on average."}}, "run_times": {"this_property": ["Our DFT code, HSE06 single point with band energies (10 atoms, 4×4×4 k-mesh, bands at 2 k-points): 29 s on 16 vCPUs (AMD EPYC)."]}}